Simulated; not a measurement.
{"formula": "Ca2PtSnO6", "space_group": "P2_1/c", "property": "point defect", "of": {"defect": "Ca on Pt's site"}, "method": {"name": "HSE06 supercell at one k-point, with the atoms held where r²SCAN left them after a search in PBEsol, and corrected for its size", "program": "VASP 6.6.1, with our DFT code for the band gap and the permittivities, and pydefect 0.10.1 for the correction", "known_error": "This sort of defect wasn't checked systematically, but donors' levels deeper than 0.1 eV were 0.3 eV from measured ones on average, and anion vacancies' 0.5 eV; it binds localised holes less deeply than our study in r²SCAN, by up to 2 eV in the widest gaps."}, "notes": ["Charges from 0 to −2 were calculated, in a supercell of 80 atoms whose images lie 10.9 Å apart. There, at one mean-value k-point, away from Γ, VASP relaxed ten defect structures with PBEsol, and then, with r²SCAN, the best at each charge that the defect held. A relaxation stops, often at its first step in the second functional, once it is predicted to gain under 4 meV more in the first or 8 meV in the second, and that gain is counted. One that runs out of steps may have up to 50 meV left. The size correction (after Kumagai and Oba) uses a static permittivity of 12.8 to 15.7 by axis.", "Only the nearest neighbours are listed, so longer bonds may be left out.", "In such a compound of Pt, HSE06's gap may be too wide as well as too narrow, and the levels' depths err with it.", "The remaining notes are on the crystal's structure and ground state.", "In our tests on compounds of Rh, Ir, Pd, Pt or Au with oxygen or a halogen, the gap in r²SCAN was typically 30 to 50% narrower than HSE06's, which may itself be too wide."], "caution": "Some of these results are doubtful; see the notes after them.", "structure": {"cell": {"a": 5.456, "b": 5.64, "c": 9.451, "beta": 124.56}, "sites": [["Ca", "4e", 0.2319, 0.0589, 0.7487], ["Pt", "2a", 0, 0, 0], ["Sn", "2d", 0.5, 0, 0.5], ["O", "4e", 0.1398, 0.2014, 0.4462], ["O", "4e", 0.245, 0.6999, 0.4441], ["O", "4e", 0.3537, 0.0382, 0.2471]], "relaxed_in": "r²SCAN", "starting_structure": "a calculated one from the Alexandria database"}, "values": {"host_band_gap_eV": 2.76, "stable_charges": [0, -1, -2], "further_charges_may_be_stable": true, "transition_levels": [{"charges": "0/-1", "above_valence_band_eV": null, "below_conduction_band_eV": null}, {"charges": "-1/-2", "above_valence_band_eV": 0.5, "below_conduction_band_eV": 2.25}]}, "ground_state": {"method": "r²SCAN", "program": "our DFT code", "energy_above_hull_meV_per_atom": 37, "magnetic_order": "none"}, "notes_on_the_results": {"notes": ["VASP then ran HSE06 on two of the defect's structures and on the perfect cell, with the atoms held. Those are the states that were stable in r²SCAN or might become so, and the hybrid hasn't tested any other charge. The valence-band top is the perfect cell's highest level, moved by r²SCAN's step from its k-point to the true top, and the gap of 2.8 eV is HSE06's by our DFT code. These values leave out spin–orbit coupling, which narrows the ground state's gap by 0.09 eV.", "As the Fermi level rises through the gap, the defect's charge goes from 0 to −1, then −2. (0/−1) isn't settled: at a charge of 0, a further hole may well be held like the one before it, but this method can't show by how much. (−1/−2) lies 0.50 eV above the valence-band top and 2.25 eV below the conduction-band bottom. It isn't known whether the defect can turn positive.", "Counting from the valence-band top, the study from r²SCAN's energies, in the same gap, has (0/−1) not settled; (−1/−2) at 0.68 eV. That study's energy at a charge of −1 isn't plain r²SCAN's, whose self-interaction tends to spread a carrier. The trapped hole's energy is taken from its orbital, as calculated in the same structure without that carrier.", "At a charge of −2, it has 6 O at 2.20 Å, where Pt had 6 O at 2.03 Å. At a charge of −1, with one unpaired electron and 41% of the atoms' spin on one Pt, it has 6 O at 2.20 Å, where Pt had 6 O at 2.03 Å.", "At a charge of −1 a carrier has a wide orbital, which in so small a cell gains up to 0.14 eV too much by exchange with itself, so it may be bound that much less. With self-interaction taken out, the study in r²SCAN traps a hole 0.68 eV from the valence-band top, at a charge of −1. Methods can differ by half an eV or more on such a carrier, even on one structure."]}, "run_times": {"this_property": ["Our DFT code, r²SCAN single point (20 atoms, 36 k-points): 11 s on 4 vCPUs (AMD EPYC).", "Our DFT code, HSE06 single point with band energies (20 atoms, 40 k-points, bands at 2 k-points): 87 s on 16 vCPUs (AMD EPYC).", "Our DFT code, r²SCAN single point with band energies (20 atoms, 72 k-points, bands at 4 k-points): 14 s on 4 vCPUs (AMD EPYC).", "Our DFT code, r²SCAN DFPT Γ-point phonons, permittivity and Born charges with their ground state (20 atoms, 72 k-points, further k-points of its own for the field's response): 91 s on 16 vCPUs (AMD EPYC).", "pydefect, finite-size charge corrections, 14 runs: 2 to 4 s each on 4 vCPUs (AMD EPYC), summing to 34 s.", "Its runs, timed or not, include those on the perfect crystal, and the semilocal search for the defect's structures."]}}